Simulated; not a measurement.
{"formula": "VFe2Pt8", "space_group": "C2/m", "property": "relaxed structure and formation energy", "method": {"name": "r²SCAN", "program": "our DFT code", "known_error": "On magnetic metals in our tests, it missed measured formation enthalpies by 0.08 eV per atom and volumes by 2% on average. Its competing phases and elements may have used any of our builds. Put on one zero, their energies agreed within 0.13 meV per atom in nine of ten, but about one magnetic run in fifty ended in another state."}, "notes": ["A learned potential took the relaxation's first steps, and DFT finished it. No distortion of lower symmetry was looked for, except any that an order of spins or orbitals brings, so the crystal may be unstable against one.", "The values with spin–orbit coupling rest on a further run, with no atom moved and the spins started along c. All the others leave it out. In our tests on six compounds, our DFT code and VASP differed by 0.01 eV per atom on average in the coupling's effect on the formation energy.", "The hull is built from a list of measured and predicted phases of these elements, in the same method. Most of those were relaxed by a learned potential and then loosely by DFT, which in a few left the potential's cell as it was.", "In our tests the cohesive energies of 22 transition metals missed by 0.4 eV per atom on average, and a compound carries its elements' errors in proportion.", "The states at the Fermi level are averaged over about 0.1 eV.", "A label such as Pt1 counts that element's sites, in the structure's order.", "The formation energy is relative to bcc V, ferromagnetic bcc Fe and fcc Pt.", "Our list of phases has no other structure of this formula, so none was compared.", "r²SCAN puts the magnetic metals Cr, Fe and Co too low in energy beside many of their compounds, so one that has been made can seem unstable, most of all where that element is among its competing phases. In our tests, the formation energies of CoSb, Co₂P, Zr₂Co, HfCo₂, FeGe, FeSi and Cr₃Si lay about 0.1 to 0.2 eV per atom above measured ones, but those of Pt's alloys with Cr or Fe (CrPt₃, FePt, FePt₃ and Fe₃Pt) lay about as far below.", "r²SCAN can give a metal moments that are too large, or that the real one lacks, and can choose the wrong order."], "structure": {"cell": {"a": 13.947, "b": 3.906, "c": 6.194, "beta": 106.77}, "sites": [["V", "2a", 0, 0, 0], ["Fe", "4i", 0.2767, 0, 0.356], ["Pt", "4i", 0.0996, 0, 0.4517], ["Pt", "4i", 0.1813, 0, 0.9162], ["Pt", "4i", 0.3617, 0, 0.8111], ["Pt", "4i", 0.4543, 0, 0.2717]], "relaxed_in": "r²SCAN", "before_relaxation": {"source": "a calculated one from the Alexandria database", "space_group": "C2/m", "cell": {"a": 14.029, "b": 3.921, "c": 6.212, "beta": 106.46}, "sites": [["V", "2a", 0, 0, 0], ["Fe", "4i", 0.2764, 0, 0.3612], ["Pt", "4i", 0.0987, 0, 0.4495], ["Pt", "4i", 0.1812, 0, 0.9153], ["Pt", "4i", 0.3627, 0, 0.8137], ["Pt", "4i", 0.4546, 0, 0.2695]]}}, "values": {"formation_energy_eV_per_atom": -0.347, "energy_above_hull_meV_per_atom": 43, "cohesive_energy_eV_per_atom": 5.75, "band_gap_eV": 0.0, "states_at_fermi_level_per_eV_per_atom": 0.76, "unenhanced_sommerfeld_coefficient_mJ_per_K2_per_mol_of_atoms": 1.78, "density_g_per_cm3": 17.71, "volume_Å3_per_atom": 14.69, "magnetic_order": "ferrimagnetic", "kind_of_order_is_decided_in_this_method": true, "net_moment_μB_per_formula_unit": 6.62, "formation_energy_with_spin_orbit_eV_per_atom": -0.331, "band_gap_with_spin_orbit_eV": 0.0, "states_at_fermi_level_with_spin_orbit_per_eV_per_atom": 0.77, "dimensions_of_bonding": 3, "is_polar": false, "nearest_neighbours_Å": {"Fe–Pt": 2.65, "Pt–Pt": 2.69, "V–Pt": 2.72}, "neighbours": {"V": "12 Pt at 2.72 to 2.77 Å [cuboctahedron]", "Fe": "10 Pt at 2.65 to 2.75 Å and 2 Fe at 2.88 Å [cuboctahedron]", "Pt1": "3 Fe (2 at 2.65 and 1 at 2.70 Å), 8 Pt at 2.69 to 3.01 Å and 1 V at 2.74 Å [cuboctahedron]", "Pt2": "3 Fe (1 at 2.66 and 2 at 2.75 Å), 1 V at 2.72 Å and 8 Pt at 2.72 to 2.78 Å [cuboctahedron]", "Pt3": "7 Pt at 2.69 to 2.78 Å, 3 Fe (1 at 2.72 and 2 at 2.73 Å) and 2 V at 2.76 Å [cuboctahedron]", "Pt4": "1 Fe at 2.68 Å, 9 Pt at 2.73 to 2.84 Å and 2 V at 2.77 Å [cuboctahedron]"}, "shortest_distances_of_other_pairs_Å": {"V–Fe": 3.85, "V–V": 3.91}, "lowest_mixture_of_other_formulas": [{"formula": "FePt3", "space_group": "Pm-3m", "share_of_atoms": 0.485, "formation_energy_eV_per_atom": -0.297, "structure_is_from": "the Materials Project"}, {"formula": "VFe2Pt6", "space_group": "Fmmm", "share_of_atoms": 0.273, "formation_energy_eV_per_atom": -0.434, "structure_is_by_analogy": true}, {"formula": "VPt3", "space_group": "Pm-3m", "share_of_atoms": 0.242, "formation_energy_eV_per_atom": -0.524, "structure_is_from": "the Materials Project"}], "energy_above_that_mixture_meV_per_atom": 43}, "run_times": {"relaxation_and_ground_state": ["The learned potential PET-OMat, first guess at the structure, which DFT may not use (11 atoms): 9 s on 4 vCPUs (Intel Xeon).", "Our DFT code, r²SCAN single point (11 atoms, 72 k-points, spin-polarised): 9.3 min on 4 vCPUs (Intel Xeon).", "Our DFT code, r²SCAN relaxation (11 atoms, 240 k-points, spin-polarised, 5 steps): 29 s on 16 vCPUs (Intel Xeon).", "Our DFT code, r²SCAN single point (11 atoms, 336 k-points, light settings): 36 s on 4 vCPUs (Intel Xeon).", "Our DFT code, r²SCAN single point, 16 runs (spin-polarised): from 11 s (11 atoms, 360 k-points, light settings) to 58 s (22 atoms, 168 k-points, light settings) on 16 vCPUs, summing to 8.4 min.", "Our DFT code, r²SCAN single point with band energies (11 atoms, 600 k-points, bands at 404 k-points, spin-polarised): 40 s on 16 vCPUs (AMD EPYC).", "Our DFT code, r²SCAN single point with density of states (11 atoms, 135 k-points, 1,080-point k-mesh for the density of states, spin-polarised): 17 s on 16 vCPUs (AMD EPYC).", "Our DFT code, r²SCAN+SOC single point with density of states (11 atoms, 135 k-points, 1,080-point k-mesh for the density of states): 61 s on 16 vCPUs (AMD EPYC).", "Together these used 3.6 vCPU-hours."]}}